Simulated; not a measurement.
{"formula": "Fe2CoGe", "space_group": "P4/mmm", "property": "Bader charges", "method": {"name": "r²SCAN, with Bader's analysis of the density", "program": "our DFT code", "known_error": "In our tests on over 100 crystals, our DFT code's and VASP's mean charges of an element differed by 0.01 e in the median, and by about 0.3 e at most, in perchlorates, where our DFT code's match a calculation with all the electrons."}, "notes": ["A Bader charge is not an oxidation state: in a salt it's usually smaller, and in an alloy it also counts how the atoms share the space.", "Our own script averages the atoms' charges, and gives any maximum of the density on a bond between two like atoms of a non-metal or metalloid to those atoms.", "Electrons between the atoms, as in an electride, count as an atom's unless the density has a maximum there.", "The remaining notes are on the crystal's structure and ground state.", "r²SCAN puts the magnetic metals Cr, Fe and Co too low in energy beside many of their compounds, so one that has been made can seem unstable, most of all where that element is among its competing phases.", "r²SCAN can give a metal moments that are too large, or that the real one lacks, and can choose the wrong order."], "structure": {"cell": {"a": 3.607, "c": 3.755}, "sites": [["Fe", "2e", 0, 0.5, 0.5], ["Co", "1a", 0, 0, 0], ["Ge", "1c", 0.5, 0.5, 0]], "relaxed_in": "r²SCAN", "starting_structure": "a calculated one from the Alexandria database"}, "values": {"mean_charges_e": {"Fe": 0.26, "Co": -0.08, "Ge": -0.45}, "mean_basin_volumes_Å3": {"Fe": 11.1, "Co": 11.7, "Ge": 14.9}}, "ground_state": {"method": "r²SCAN", "program": "our DFT code", "energy_above_hull_meV_per_atom": 91, "magnetic_order": "ferromagnetic"}, "notes_on_the_results": {"notes": ["The remaining notes are on the crystal's structure and ground state.", "Another structure of this formula, one built by analogy with a form of Fe₂CoSi, in space group F-43m, lies 43 meV per atom below the crystal."]}, "run_times": {"this_property": ["Our DFT code, r²SCAN single point with Bader charges (4 atoms, 4,056 k-points, spin-polarised): 1.8 min on 4 vCPUs (AMD EPYC)."]}}